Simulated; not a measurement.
{"material": "amorphous MgAl₂O₄", "defect": "interstitial B", "method": "These results are calculated by density functional theory, in the hybrid HSE06 unless a key names another functional. The film is modelled by 6 periodic cells, with no surface, which were chosen from 8 for a low energy and a wide gap. First the learned potential PET-MAD-S 1.6 quenched them from the melt at about 60 K/ps, with springs to keep hot anions from pairing. r²SCAN then aged each by keeping whichever of over 100 local disturbances lowered it, and r²SCAN+rVV10 relaxed it to zero stress. Plain r²SCAN then relaxed its atoms once more. Each site is a random hollow of a cell. The film only relaxes about the defect, and isn't melted or annealed with it, so an impurity that was there during growth may be bonded otherwise. The search can move the defect by a bond or more, and to another place at each charge. Our plane-wave PAW DFT code relaxed each charge at fixed volume and spin, first in r²SCAN (500 eV) from distorted starts and from the neighbouring charges' structures, and then in HSE06 (450 eV) from the best of those, at the k-point (¼, ¼, ¼), with Γ too for the band edges. Spin–orbit coupling and zero-point motion are left out. Charged cells have Kumagai and Oba's correction, and vertical levels that of Gake et al., both in our own code, with the film's dielectric constants from perturbation theory in r²SCAN, at Γ in one to three of its cells.", "known_error": "In our tests, mostly on vacancies, H and main-group guests in oxides and nitrides, a site's thermodynamic level in HSE06 moved by 0.05 eV in VASP at the same structures (root mean square), by 0.2 in a cell four times as large, and by 0.2 with 60% more starts, which moved a mean of six sites by 0.1. Most hardly moved, and a few by 1 eV or more. Those starts moved HSE06's vertical levels by 0.4 eV, and formation energies in both HSE06 and r²SCAN by 0.2, apart from two sites in Si₃N₄. Where we compared them, HSE06's gaps of such cells lay from about 1.5 eV under measured ones (SiO₂ and AlN) to about 1 over (Nb₂O₅), so whether a level near an edge is in a real film's gap isn't settled.", "check_against_measurements": "In HSE06, eleven vertical levels in amorphous oxides were 0.9 eV from measured absorption, photoemission and detrapping energies (root mean square), which misses our bar of 0.6, though an absorption also has the attraction that these leave out. The error in a change was 1.2 eV, against 2.1 for predicting none. HSE06's thermodynamic levels in two silicate glasses failed against redox potentials in melts: under 80% of pairs were in order, and changes were worse than predicting none. A melt compensates each charge and these cells don't, and the errors follow the defect's charge, by about 1 eV for each unit.", "warnings": [], "definitions": "A level is the Fermi level at which two relaxed charges are equal in energy, whatever barrier lies between them. A vertical level keeps the atoms of its first charge, and has no attraction between electron and hole. Each method's edges are its own highest filled and lowest empty levels of the same cell with nothing added. They can be tail states, and they and the film's own traps can lie on the miscoordinated atoms that a fast quench leaves. U is the level at which a charge gains an electron less that at which it loses one. It is given only at sites where every carrier is on or beside the defect, and the spin on the B changes in both steps with no bond between anions made or broken, so its mean needn't be the difference of the mean levels. A carrier counts as spread if under about half of it lies in a sphere of 15 atoms' volume. So small a cell can't hold a shallow, hydrogen-like state. A state with no unpaired electron is spin-restricted. Each method has its own state of each charge, which is the lowest that it found, except that one with a spread carrier has to be 0.7 eV lower to count, and one with a carrier trapped elsewhere 0.5 eV. Charges that weren't tried can be lower, as the film itself can trap further carriers. A bond is any contact within 0.45 Å of the covalent radii's sum that no third atom bridges at over 80°. Formation energies have the Fermi level at the method's own valence edge, and exchange atoms with α-rhombohedral B. They leave out what the glass itself gained, where undoing the defect shows a gain. If the B held all the change, its formal valence would be the charge. An atom's spin or share is that in its Voronoi cell.", "charges_tried": ["+3", "+2", "+1"], "site": "6 of 6", "place_angstrom": [4.68, 7.58, 2.38], "the_host_cells_atoms_by_number_of_bonds_in_r2scan": {"Al": {"4": 23, "5": 6, "6": 1}, "Mg": {"4": 3, "5": 10, "6": 2}, "O": {"2": 1, "3": 36, "4": 23}}, "structure_before_relaxing_made_from_the_r2scan_host": {"lattice_angstrom": [[10.777, 0.455, 0.009], [0.46, 10.719, 0.26], [0.009, 0.255, 10.437]], "positions_angstrom": {"Al1": [5.58, 5.84, 9.17], "Al2": [3.42, 5.68, 2.55], "Al3": [3.19, 7.6, 10.4], "Al4": [10.91, 7.43, 4.45], "Al5": [8.45, 6.9, 9.33], "Al6": [9.54, 1.16, 0.2], "Al7": [2.92, 4.73, 9.94], "Al8": [7.82, 10.44, 2.09], "Al9": [3.44, 0.63, 5.79], "Al10": [1.06, 5.34, 6.93], "Al11": [5.1, 0.59, 8.4], "Al12": [5.46, 10.96, 3.28], "Al13": [1.21, 2.28, 7.05], "Al14": [6.69, 5.85, 2.71], "Al15": [5.14, 2.85, 4.36], "Al16": [1.05, 9.65, 5.52], "Al17": [4.01, 3.77, 7.15], "Al18": [10.53, 1.83, 4.26], "Al19": [8.96, 7.82, 1.98], "Al20": [1.14, 8.8, 1.33], "Al21": [8.56, 9.92, 9.48], "Al22": [2.88, 5.2, 4.97], "Al23": [10.39, 8.37, 7.39], "Al24": [2.62, 1.91, 9.52], "Al25": [9.21, 4.4, 7.42], "Al26": [1.63, 0.43, 1.91], "Al27": [6.62, 8.29, 3.85], "Al28": [11.25, 3.87, 10.9], "Al29": [7.09, 1.99, 6.51], "Al30": [5.28, 3.91, 1.31], "Mg31": [6.42, 8.4, 0.44], "Mg32": [6.76, 9.64, 7.0], "Mg33": [8.61, 10.13, 4.85], "Mg34": [3.24, 8.6, 4.04], "Mg35": [9.54, 4.7, 3.35], "Mg36": [6.44, 4.97, 5.8], "Mg37": [7.59, 2.41, 3.0], "Mg38": [1.14, 10.15, 9.04], "Mg39": [9.51, 1.0, 7.07], "Mg40": [8.37, 6.99, 5.31], "Mg41": [8.75, 4.52, 0.59], "Mg42": [4.3, 10.02, 1.06], "Mg43": [0.45, 5.89, 0.9], "Mg44": [6.89, 3.56, 8.7], "Mg45": [2.75, 2.63, 2.42], "O46": [10.46, 10.87, 4.7], "O47": [2.54, 9.39, 2.22], "O48": [1.3, 1.29, 8.51], "O49": [1.77, 8.66, 10.11], "O50": [1.33, 8.23, 4.53], "O51": [3.48, 6.61, 4.06], "O52": [3.31, 3.4, 8.81], "O53": [2.79, 4.26, 3.44], "O54": [5.02, 10.57, 7.17], "O55": [6.17, 4.46, 10.26], "O56": [7.74, 4.51, 2.29], "O57": [11.22, 9.96, 7.28], "O58": [10.61, 4.61, 1.73], "O59": [6.79, 0.56, 3.42], "O60": [9.0, 8.45, 8.53], "O61": [0.23, 3.79, 7.29], "O62": [2.77, 5.04, 6.8], "O63": [7.05, 7.43, 2.1], "O64": [9.5, 6.68, 3.57], "O65": [8.37, 9.09, 3.19], "O66": [1.2, 4.74, 10.0], "O67": [4.53, 8.32, 0.25], "O68": [2.71, 10.2, 5.5], "O69": [9.26, 2.89, 3.88], "O70": [8.2, 11.1, 6.63], "O71": [6.72, 2.97, 5.14], "O72": [2.91, 2.23, 6.52], "O73": [7.25, 8.64, 5.49], "O74": [3.59, 3.76, 0.94], "O75": [3.87, 0.73, 9.61], "O76": [3.85, 6.18, 9.47], "O77": [6.9, 10.19, 9.01], "O78": [8.41, 9.19, 0.7], "O79": [9.37, 0.44, 9.09], "O80": [1.0, 5.57, 5.15], "O81": [8.39, 5.31, 6.21], "O82": [0.62, 10.52, 1.11], "O83": [8.37, 2.8, 7.48], "O84": [9.88, 8.12, 5.76], "O85": [5.13, 9.24, 3.8], "O86": [0.14, 1.45, 6.0], "O87": [4.4, 1.28, 4.47], "O88": [6.14, 10.24, 1.61], "O89": [1.12, 1.51, 3.17], "O90": [9.79, 3.11, 10.33], "O91": [4.51, 4.16, 5.38], "O92": [5.55, 2.85, 2.65], "O93": [8.17, 1.18, 1.26], "O94": [6.62, 6.41, 4.37], "O95": [2.45, 6.37, 1.26], "O96": [9.14, 6.56, 0.51], "O97": [6.7, 7.16, 9.39], "O98": [1.72, 1.91, 0.62], "O99": [0.48, 6.57, 7.94], "O100": [3.46, 0.77, 2.1], "O101": [5.12, 5.5, 2.06], "O102": [5.79, 2.13, 7.78], "O103": [8.58, 5.16, 8.91], "O104": [5.59, 4.83, 7.69], "O105": [10.78, 8.09, 1.86], "B106": [4.68, 7.58, 2.38]}}, "gap_in_hse06_ev": 5.0, "gap_in_r2scan_ev": 3.91, "levels": [{"charges": "+3/+2", "above_valence_edge_in_hse06_ev": 4.65, "below_conduction_edge_in_hse06_ev": 0.36, "above_valence_edge_in_r2scan_ev": 3.73, "notes_on_hse06": ["Here a carrier lies mainly on the film's atoms beyond the defect's first neighbours at charge +2, in a trap that the film has anyway or that the defect made."]}, {"charges": "+2/+1", "above_valence_edge_in_hse06_ev": 3.69, "below_conduction_edge_in_hse06_ev": 1.32, "above_valence_edge_in_r2scan_ev": 2.78, "notes_on_hse06": ["Here a carrier lies mainly on the film's atoms beyond the defect's first neighbours at charge +2, in a trap that the film has anyway or that the defect made."]}, {"charges": "+3/+1", "above_valence_edge_in_hse06_ev": 4.17, "below_conduction_edge_in_hse06_ev": 0.84, "above_valence_edge_in_r2scan_ev": 3.26}], "vertical_levels": [{"from_charge": "+1", "to_charge": "+2", "above_valence_edge_in_hse06_ev": 0.97, "below_conduction_edge_in_hse06_ev": 4.04}], "states_in_hse06": [{"charge": "+3", "unpaired_electrons": 0, "lowest_of_the_charges_tried_at_fermi_levels": "below 4.17 eV", "formation_energy_in_r2scan_ev": -6.55, "correction_included_in_hse06_ev": 1.7, "bonds_of_the_added_B": "O at 1.35, O at 1.39, O at 1.39 Å", "unpaired_electrons_tried_in_either_method": [0], "starts": {"HSE06": 1, "r²SCAN": 10}, "largest_force_ev_per_angstrom": 0.035, "relaxed_positions_of_atoms_that_moved_over_0.15_angstrom": {"Al2": [3.36, 5.54, 2.25], "Al4": [10.79, 7.48, 4.54], "Al5": [8.71, 6.83, 9.15], "Al6": [9.65, 1.18, 0.02], "Al8": [7.93, 10.38, 1.95], "Al10": [0.85, 5.3, 7.19], "Al12": [5.57, 11.68, 3.08], "Al15": [4.95, 2.94, 4.51], "Al19": [9.11, 7.9, 1.93], "Al20": [1.22, 8.92, 1.26], "Al21": [8.57, 10.18, 9.66], "Al22": [2.83, 5.46, 5.3], "Al23": [10.14, 8.44, 7.35], "Al25": [9.13, 4.28, 7.36], "Al26": [1.76, 0.61, 1.91], "Al27": [5.4, 7.41, 5.03], "Al29": [6.99, 1.83, 6.48], "Mg31": [6.54, 8.28, 0.0], "Mg32": [6.88, 9.46, 7.23], "Mg33": [8.82, 10.09, 4.76], "Mg34": [3.09, 8.66, 4.01], "Mg35": [9.63, 4.78, 3.17], "Mg36": [6.51, 4.77, 5.97], "Mg37": [7.58, 2.72, 3.33], "Mg38": [1.23, 10.12, 8.85], "Mg40": [8.16, 6.95, 5.28], "Mg41": [8.35, 4.51, 0.42], "Mg44": [6.84, 3.38, 8.74], "Mg45": [1.95, 3.26, 2.6], "O49": [1.95, 8.81, 10.05], "O50": [1.21, 8.25, 4.39], "O51": [3.72, 6.98, 5.11], "O52": [3.4, 3.34, 8.98], "O53": [2.69, 4.77, 3.63], "O57": [11.27, 9.79, 7.17], "O58": [11.12, 4.65, 1.88], "O59": [6.92, 0.88, 2.92], "O60": [8.83, 8.67, 8.51], "O62": [2.6, 4.97, 7.09], "O63": [6.88, 7.54, 2.2], "O65": [8.69, 9.26, 3.07], "O66": [1.17, 4.84, 9.86], "O67": [4.69, 8.29, 0.28], "O69": [9.39, 3.01, 3.87], "O70": [8.13, 10.97, 6.47], "O73": [6.65, 8.04, 6.02], "O74": [3.4, 4.06, 1.12], "O78": [8.31, 8.95, 0.65], "O79": [9.59, 0.42, 8.92], "O80": [0.94, 5.81, 5.47], "O83": [8.29, 2.68, 7.39], "O84": [9.59, 8.27, 5.68], "O85": [5.16, 8.48, 3.61], "O88": [6.14, 9.82, 1.98], "O89": [1.23, 1.59, 3.27], "O90": [9.68, 3.19, 10.56], "O91": [4.36, 4.19, 5.53], "O92": [5.34, 2.88, 2.75], "O93": [7.99, 0.69, 0.33], "O94": [6.43, 6.04, 4.47], "O95": [2.46, 6.61, 1.27], "O96": [9.2, 6.39, 0.46], "O97": [6.86, 6.99, 9.3], "O99": [-0.29, 6.39, 8.01], "O100": [3.61, 0.86, 1.94], "O103": [8.47, 4.99, 8.85], "O104": [5.56, 4.69, 7.76], "O105": [10.82, 8.18, 1.6], "B106": [6.07, 8.59, 2.62]}}, {"charge": "+2", "unpaired_electrons": 1, "carriers": "some trapped elsewhere in the film", "formation_energy_in_r2scan_ev": -2.82, "correction_included_in_hse06_ev": 1.27, "bonds_of_the_added_B": "O at 1.36, O at 1.38, O at 1.39 Å", "atoms_with_most_spin": [{"atom": "Al30", "spin": 0.34, "from_the_added_atom_angstrom": 5.0, "bonds": "O at 1.79, O at 1.80, O at 1.85, O at 1.88 Å"}, {"atom": "Mg44", "spin": 0.11, "from_the_added_atom_angstrom": 6.6, "bonds": "O at 1.99, O at 2.00, O at 2.11, O at 2.18 Å"}], "other_minima": [{"uncorrected_energy_over_this_in_hse06_ev": 0.66, "unpaired_electrons": 1, "carriers": "on or beside the defect"}], "unpaired_electrons_tried_in_either_method": [1], "starts": {"HSE06": 3, "r²SCAN": 24}, "largest_force_ev_per_angstrom": 0.047, "relaxed_positions_of_atoms_that_moved_over_0.15_angstrom": {"Al2": [3.41, 5.47, 2.2], "Al5": [8.71, 6.9, 9.17], "Al6": [9.66, 1.18, 0.02], "Al8": [7.9, 10.36, 1.95], "Al10": [0.84, 5.3, 7.17], "Al12": [5.55, 11.78, 3.05], "Al15": [4.95, 2.94, 4.56], "Al17": [3.93, 3.71, 7.27], "Al21": [8.58, 10.2, 9.67], "Al22": [2.84, 5.46, 5.28], "Al23": [10.17, 8.45, 7.33], "Al25": [9.1, 4.3, 7.41], "Al26": [1.74, 0.59, 1.92], "Al27": [5.42, 7.39, 4.99], "Al29": [6.98, 1.85, 6.52], "Al30": [5.21, 3.75, 1.24], "Mg31": [6.53, 8.31, 0.0], "Mg32": [6.88, 9.42, 7.25], "Mg33": [8.8, 10.08, 4.76], "Mg34": [3.1, 8.65, 4.0], "Mg35": [9.62, 4.76, 3.18], "Mg36": [6.52, 4.77, 6.0], "Mg37": [7.55, 2.71, 3.32], "Mg38": [1.24, 10.12, 8.85], "Mg40": [8.17, 6.93, 5.25], "Mg41": [8.33, 4.52, 0.4], "Mg44": [6.66, 3.28, 8.87], "Mg45": [1.97, 3.24, 2.59], "O49": [1.92, 8.79, 10.06], "O50": [1.22, 8.24, 4.4], "O51": [3.74, 6.98, 5.13], "O52": [3.38, 3.34, 8.97], "O53": [2.71, 4.76, 3.62], "O54": [5.01, 10.42, 7.17], "O55": [6.25, 4.59, 10.32], "O57": [11.29, 9.82, 7.16], "O58": [11.13, 4.64, 1.9], "O59": [6.88, 0.86, 2.92], "O60": [8.87, 8.71, 8.49], "O61": [0.12, 3.69, 7.34], "O62": [2.58, 4.96, 7.07], "O63": [6.9, 7.48, 2.18], "O65": [8.67, 9.24, 3.06], "O66": [1.16, 4.84, 9.87], "O70": [8.14, 10.98, 6.48], "O73": [6.67, 8.07, 5.95], "O74": [3.39, 4.02, 1.09], "O78": [8.32, 8.92, 0.63], "O79": [9.61, 0.43, 8.92], "O80": [0.95, 5.79, 5.43], "O83": [8.24, 2.7, 7.48], "O84": [9.6, 8.27, 5.68], "O85": [5.15, 8.42, 3.55], "O88": [6.16, 9.73, 1.89], "O89": [1.22, 1.58, 3.27], "O90": [9.69, 3.19, 10.55], "O91": [4.36, 4.2, 5.55], "O92": [5.31, 2.93, 2.83], "O93": [8.03, 0.65, 0.35], "O94": [6.43, 6.01, 4.46], "O95": [2.48, 6.57, 1.26], "O97": [6.86, 7.11, 9.18], "O99": [-0.2, 6.45, 8.0], "O100": [3.58, 0.83, 1.96], "O102": [5.64, 2.03, 7.7], "O104": [5.55, 4.69, 7.77], "O105": [10.83, 8.16, 1.64], "B106": [6.08, 8.53, 2.57]}}, {"charge": "+1", "unpaired_electrons": 0, "carriers": "on or beside the defect", "lowest_of_the_charges_tried_at_fermi_levels": "above 4.17 eV", "formation_energy_in_r2scan_ev": -0.04, "correction_included_in_hse06_ev": 0.28, "bonds_of_the_added_B": "O at 1.50, O at 1.54, O at 1.54, Al at 2.20 Å", "other_minima": [{"uncorrected_energy_over_this_in_hse06_ev": -0.22, "unpaired_electrons": 0, "carriers": "some trapped elsewhere in the film"}], "unpaired_electrons_tried_in_either_method": [0, 2], "starts": {"HSE06": 2, "r²SCAN": 40}, "largest_force_ev_per_angstrom": 0.024, "relaxed_positions_of_atoms_that_moved_over_0.15_angstrom": {"Al1": [5.65, 5.66, 9.13], "Al2": [3.69, 6.25, 2.26], "Al3": [3.26, 7.67, 10.06], "Al5": [8.63, 6.88, 9.26], "Al6": [9.34, 1.16, -0.1], "Al8": [7.84, 10.21, 1.94], "Al11": [4.98, 0.41, 8.42], "Al12": [5.71, 11.46, 3.15], "Al18": [10.7, 1.98, 4.29], "Al19": [9.2, 7.83, 1.91], "Al20": [1.12, 8.99, 1.19], "Al21": [8.46, 10.08, 9.59], "Al22": [2.99, 5.63, 5.19], "Al23": [10.25, 8.44, 7.33], "Al26": [2.03, 0.84, 2.1], "Al27": [5.6, 7.59, 4.91], "Al29": [7.01, 1.85, 6.47], "Al30": [5.12, 3.77, 1.32], "Mg31": [6.43, 8.13, 0.17], "Mg32": [6.79, 9.52, 7.11], "Mg33": [8.83, 10.23, 4.59], "Mg34": [3.12, 8.7, 3.99], "Mg35": [9.62, 4.77, 3.19], "Mg36": [6.57, 4.82, 5.93], "Mg37": [7.61, 2.68, 3.27], "Mg38": [0.99, 10.24, 9.07], "Mg39": [9.49, 0.9, 6.83], "Mg41": [8.33, 4.49, 0.39], "Mg42": [4.23, 9.86, 1.1], "Mg43": [0.54, 5.89, 0.77], "Mg44": [6.75, 3.21, 8.73], "Mg45": [2.08, 3.69, 2.62], "O46": [10.61, 11.02, 4.62], "O47": [2.36, 9.79, 2.18], "O49": [1.87, 8.78, 10.02], "O51": [3.91, 7.15, 5.18], "O53": [2.86, 5.28, 3.45], "O54": [4.94, 10.41, 7.17], "O55": [6.18, 4.24, 10.31], "O58": [11.1, 4.62, 1.9], "O59": [7.06, 0.73, 3.04], "O62": [2.7, 5.08, 6.94], "O63": [6.72, 7.49, 2.13], "O65": [8.81, 9.2, 3.0], "O67": [4.59, 8.42, -0.15], "O68": [2.76, 10.25, 5.31], "O69": [9.42, 2.98, 3.82], "O70": [8.14, 10.99, 6.37], "O73": [6.78, 7.94, 6.13], "O74": [3.42, 3.72, 1.05], "O76": [3.95, 6.11, 9.33], "O77": [6.8, 10.08, 9.03], "O78": [8.26, 8.87, 0.63], "O79": [9.26, 0.51, 8.75], "O80": [1.01, 5.75, 5.28], "O81": [8.49, 5.26, 6.1], "O82": [0.27, 10.39, 0.68], "O84": [9.69, 8.27, 5.67], "O85": [4.3, 7.93, 2.51], "O87": [4.62, 1.19, 4.55], "O88": [6.01, 9.74, 2.2], "O89": [1.4, 1.88, 3.35], "O90": [9.58, 3.14, 10.6], "O91": [4.35, 4.16, 5.39], "O93": [7.72, 0.64, 0.33], "O94": [6.49, 6.04, 4.42], "O95": [2.58, 6.3, 0.88], "O96": [9.22, 6.41, 0.52], "O97": [6.83, 6.89, 9.43], "O99": [0.15, 6.53, 7.93], "O100": [3.76, 0.82, 2.02], "O101": [5.19, 5.39, 1.96], "O102": [5.75, 1.88, 7.72], "O104": [5.61, 4.6, 7.69], "O105": [10.97, 8.06, 1.68], "B106": [5.74, 8.37, 2.85]}}]}